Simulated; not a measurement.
{"formula": "MnV4O12", "space_group": "P1", "property": "band gap and magnetic moments under pressure", "method": {"name": "r²SCAN+U (U = 1.7 eV on Mn and 1 eV on V), from cells of slightly less and more volume with the shape and atoms relaxed, at 0 K", "program": "dft", "known_error": "In our tests of r²SCAN on nine mostly stiff crystals without moments, the gap's dE/d ln V was on average 1.0 eV from the measured one and its dE/dP 7 meV per GPa, though a soft crystal's error per GPa can be many times that, and those tests say nothing of a magnet's slopes."}, "notes": ["The remaining notes are on the crystal's structure and ground state.", "In our tests on oxides, the gap in r²SCAN with a U missed measured ones by 0.5 eV on average, and was about as often too wide as too narrow.", "r²SCAN+U can choose the wrong magnetic order, or give one to a crystal that really has none."], "structure": {"cell": {"a": 4.842, "b": 5.239, "c": 7.332, "alpha": 83.16, "beta": 88.87, "gamma": 88.87}, "sites": [["Mn", "1a", -0.001, -0.0025, -0.0002], ["V", "1a", 0.0126, 0.5984, 0.7774], ["V", "1a", 0.4712, 0.1007, 0.2851], ["V", "1a", 0.5162, 0.1284, 0.7699], ["V", "1a", 0.9764, 0.5876, 0.3072], ["O", "1a", 0.1133, 0.668, 0.0685], ["O", "1a", 0.1977, 0.9552, 0.7758], ["O", "1a", 0.1917, 0.3388, 0.3641], ["O", "1a", 0.3208, 0.8429, 0.3743], ["O", "1a", 0.3211, 0.4533, 0.7516], ["O", "1a", 0.3329, 0.1415, 0.0663], ["O", "1a", 0.6151, 0.1279, 0.5606], ["O", "1a", 0.6902, 0.4506, 0.2637], ["O", "1a", 0.7176, 0.8518, 0.8786], ["O", "1a", 0.8133, 0.9684, 0.2267], ["O", "1a", 0.8273, 0.3141, 0.8771], ["O", "1a", 0.8903, 0.6463, 0.5668]], "relaxed_in": "r²SCAN+U (U = 1.7 eV on Mn and 1 eV on V)", "starting_structure": "a calculated one from the Materials Project"}, "values": {"gap_slope_with_pressure_meV_per_GPa": 14.3, "gap_slope_with_log_volume_eV": -1.26, "least_direct_gap_slope_with_log_volume_eV": null, "log_moment_slope_with_log_volume": 0.26, "hydrostatic_bulk_modulus_GPa": 87.7}, "ground_state": {"method": "r²SCAN+U", "program": "dft", "energy_above_hull_meV_per_atom": 70, "band_gap_eV": 1.94, "magnetic_order": "antiferromagnetic"}, "notes_on_the_results": {"notes": ["With 2% less and more volume (steps of 0.02 in ln V), and the shape and atoms relaxed, in the same magnetic order, the pressure changes by +1.85 and −1.66 GPa, which is a bulk modulus of 87.7 GPa. Each 1% of volume changes a by 0.33%, b by 0.21% and c by 0.45%, and the angles too.", "The r²SCAN+U gap changes by +24 meV when squeezed and by −26 meV when stretched, so dE/d ln V is −1.26 eV and dE/dP is 14.3 meV per GPa.", "The least direct gap is given no slope, since the cell folds the bands of a smaller one.", "The integral of the spin density's size, which is 0.20 μB per atom, changes by −0.53% when squeezed and by +0.53% when stretched, so d ln m/d ln V is 0.26."]}, "run_times": {"this_property": ["r²SCAN+U relaxation in a fixed cell, 11 runs (34 atoms, 108 k-points, spin-polarised): from 60 s (4 steps) to 6.3 min (8 steps) on 16 vCPUs, summing to 43 min.", "r²SCAN+U single point with band energies, 3 runs (34 atoms, 108 k-points, bands at 48 k-points, spin-polarised): 46 s to 2.1 min each on 16 vCPUs, summing to 3.8 min.", "Together these used 12 vCPU-hours."]}}